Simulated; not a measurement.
{"molecule": "RuO2I", "what": "The cross section and rate for the ionisation of iododioxoruthenium by electrons, with its polarisability, in the gas", "formula": "IO2Ru", "about": "Each species is calculated as one molecule in vacuum, in its lowest form found. Molecules are chosen to fill series, and some have never been made.", "series": ["The ions of MO2I, in the gas", "The ions of RuO2X, in the gas", "The ions of RuOₙI, in the gas", "The ions of RuO2Iₙ, in the gas"], "method": {"structure": "The lowest form found of the neutral, a doublet, from starts that the learned potential OrbMol-v2 proposed. It was relaxed in ωB97X-D3(BJ), in PySCF.", "cross_section": "The binary-encounter-Bethe (BEB) model of Kim and Rudd (Phys. Rev. A 50, 3954), a formula with no fitted constant, on the binding and kinetic energies of Hartree–Fock orbitals from PySCF 2.15.1. Those are in def2-TZVP. The level with the largest share (47%) of the orbital that ωB97X-D3(BJ)'s ion lacks is moved to ωB97M-V's vertical ionisation energy, as is any that lies above that, and the others keep Hartree–Fock's energies, which are often too deep. The rates depend strongly on those levels, so they're rougher than the peak. It's the total over all the ions that a collision gives, but leaves out excitation followed by autoionisation. Orbitals of like energies are listed together. Atoms beyond Ne have that basis uncontracted, and SBKJC core potentials, after Huo and Kim (Chem. Phys. Lett. 319, 576). Ionisation from those cores is left out.", "on_G₀W₀'s_levels": "The same sum, on ωB97X-D3(BJ)'s orbitals in that basis, with their binding energies from PySCF's G₀W₀ (density-fitted, by analytic continuation), and with no level moved. Each estimates a band of the photoelectron spectrum, without spin–orbit coupling, though beyond about 20 eV a real band often breaks up into satellites. Levels that DFT puts deeper than 40 eV only keep DFT's energies, and are marked so. A level's make-up is Löwdin's, in the free atoms' orbitals. Each spin has levels of its own, which only roughly stand for the ion's multiplets.", "dipole_and_polarisability": "ωB97M-V without its VV10 term, in PySCF, with all electrons in x2c-TZVPPall and diffuse functions. The polarisability is the electronic part alone, from the dipole in small static fields."}, "checks_against_measurements": ["On 1 measured peak cross section of a transition metal's compound, BEB on Hartree–Fock's levels is off by 0.30 Å² (2.0%), but that is too few to judge. BEB on G₀W₀'s levels is off by 9.7%.", "The rates, and the cross sections away from the peak, aren't checked.", "On 23 measured first photoelectron bands of transition metals' compounds (mostly closed shells), G₀W₀ is off by a mean of 0.25 eV (2.6%) and at most 0.7 eV, which passes the limit of 5% that was set beforehand. Their deeper levels aren't checked.", "On 16 measured polarisabilities (of hydrides, halides, three metallocenes and OsO4), ωB97M-V is off by a mean of 0.31 Å³ (3.6%), which passes the limit of 6% that was set beforehand, as do its trends. It had no case like this one, so this counts as unchecked."], "doubts": ["Some of these results are doubtful; see the notes after them."], "vertical_ionisation_energy_eV": {"ωB97M-V": 9.86, "PBE0-D3(BJ)": 9.72, "r²SCAN-D4": 9.52, "B2GP-PLYP-D3(BJ)": 9.6, "CCSD(T)": 9.66}, "Hartree–Fock_orbitals_[binding_eV,kinetic_eV,electrons]": [[10.0, 17.3, 1], [10.1, 21.2, 1], [10.4, 15.2, 2], [11.2, 28.1, 1, "moved to the ionisation energy"], [12.2, 21.6, 1], [12.3, 85.4, 1], [13.3, 56.3, 1], [14.2, 64.0, 3], [14.9, 59.6, 1], [15.8, 69.2, 1], [16.4, 64.1, 2], [17.8, 62.5, 1], [18.4, 63.5, 2], [19.2, 65.3, 1], [19.6, 67.1, 1], [21.0, 63.7, 1], [24.3, 11.7, 2], [33.1, 83.7, 1], [34.2, 79.8, 1], [37.2, 88.6, 1], [38.1, 85.2, 1], [62.7, 60.5, 2], [64.5, 59.3, 4], [91.2, 37.2, 2], [561.9, 794.5, 4]], "BEB_cross_section_Å²": {"10 eV": 0.0101, "12 eV": 0.782, "15 eV": 2.25, "20 eV": 4.67, "30 eV": 8.05, "50 eV": 10.7, "70 eV": 11.2, "100 eV": 11.0, "200 eV": 8.93, "500 eV": 5.38, "1000 eV": 3.31}, "its_peak": {"eV": 75, "Å²": 11.3}, "BEB_rate_coefficient_for_Maxwellian_electrons_m³_per_s": {"kT = 2 eV": {"value": 3.8e-16, "with_the_methods'_highest_and_lowest_ionisation_energies": [3.8e-16, 3.9e-16]}, "kT = 3 eV": {"value": 2.9e-15, "with_the_methods'_highest_and_lowest_ionisation_energies": [2.9e-15, 3e-15]}, "kT = 5 eV": {"value": 1.7e-14, "with_the_methods'_highest_and_lowest_ionisation_energies": [1.7e-14, 1.8e-14]}, "kT = 10 eV": {"value": 8.4e-14, "with_the_methods'_highest_and_lowest_ionisation_energies": [8.4e-14, 8.5e-14]}}, "on_G₀W₀'s_levels": {"G₀W₀_levels_[binding_eV,kinetic_eV,electrons,make-up]": [[9.9, 38.6, 1, "65% I 5p, 21% Ru 4d"], [10.1, 52.0, 2, "44% Ru 4d, 22% O 2p"], [10.6, 17.6, 2, "92% I 5p"], [10.6, 22.7, 1, "73% I 5p"], [11.8, 46.8, 1, "47% O 2p, 33% I 5p"], [12.1, 38.2, 2, "51% I 5p, 38% O 2p"], [12.5, 67.9, 2, "96% O 2p"], [13.2, 58.7, 1, "68% O 2p, 29% Ru 4d"], [13.9, 61.3, 1, "44% O 2p, 44% Ru 4d"], [14.0, 61.8, 2, "52% Ru 4d, 40% O 2p"], [15.1, 59.3, 1, "50% O 2p, 49% Ru 4d"], [15.5, 59.8, 1, "54% O 2p, 45% Ru 4d"], [16.0, 64.9, 3, "51% O 2p, 39% Ru 4d"], [16.3, 65.5, 1, "52% O 2p, 36% Ru 4d"], [21.8, 12.0, 2, "91% I 5s"], [29.0, 87.1, 2, "88% O 2s"], [29.9, 83.1, 2, "80% O 2s"], [56.6, 60.9, 3, "99% Ru 4p", "DFT's"], [58.3, 59.8, 3, "96% Ru 4p", "DFT's"], [80.9, 37.6, 2, "96% Ru 4s", "DFT's"], [525.2, 793.9, 4, "100% O 1s", "DFT's"]], "BEB_cross_section_Å²": {"10 eV": 0.00486, "12 eV": 0.636, "15 eV": 2.3, "20 eV": 5.18, "30 eV": 8.99, "50 eV": 12.0, "70 eV": 12.7, "100 eV": 12.5, "200 eV": 10.1, "500 eV": 6.08, "1000 eV": 3.72}, "its_peak": {"eV": 76, "Å²": 12.7}, "BEB_rate_coefficient_for_Maxwellian_electrons_m³_per_s": {"kT = 2 eV": 3.6e-16, "kT = 3 eV": 2.9e-15, "kT = 5 eV": 1.9e-14, "kT = 10 eV": 9.2e-14}, "agreement": "Its first level, at 9.92 eV, is within 1% of ωB97M-V's vertical ionisation energy without its spin–orbit shift. Its peak is 13% above that on Hartree–Fock's levels, and its rate at kT = 3 eV is 2% above theirs."}, "in_ωB97M-V": {"dipole_moment_D": 1.18, "mean_polarisability_Å³": 11.9}, "atoms_in_ωB97X-D3(BJ)_Å": "Ru 0.000 0.000 0.000; O -0.215 0.653 -1.491; O -1.068 -0.268 1.219; I 2.336 -0.705 0.495", "notes_on_the_results": {"doubts": ["Hartree–Fock settled in another electronic state than DFT's, so the sum on its levels is rougher than usual."]}, "run_times": ["ωB97X-D3(BJ) relaxations of a neutral species, with its vibrations, and its single points in four functionals and with spin–orbit coupling, and its ions at that structure, its Hartree–Fock orbitals and its dipole in small fields, in PySCF (4 atoms): 1,373 s on 4 vCPUs (AMD EPYC).", "ωB97X-D3(BJ) single points of a neutral and its cation, with the neutral's Hartree–Fock orbitals and G0W0 levels, in PySCF (4 atoms): 151 s on 4 vCPUs (Intel Xeon)."]}